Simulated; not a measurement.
{"formula": "TiS2", "space_group": "P-3m1", "property": "band gap under pressure", "method": {"name": "r²SCAN+rVV10, from cells of slightly less and more volume with the shape and atoms relaxed, at 0 K", "program": "dft", "known_error": "In our tests of r²SCAN on nine mostly stiff crystals without moments, the gap's dE/d ln V was on average 1.0 eV from the measured one and its dE/dP 7 meV per GPa, though a soft crystal's error per GPa can be many times that."}, "notes": ["Its molecules, chains or layers are only weakly bound to one another, so the modulus, and any slope per GPa, is rough."], "caution": "Some of these results are doubtful; see the notes after them.", "values": {"gap_slope_with_pressure_meV_per_GPa": -56.5, "gap_slope_with_log_volume_eV": 1.84, "least_direct_gap_slope_with_log_volume_eV": 0.46, "hydrostatic_bulk_modulus_GPa": 32.5}, "structure": {"cell": {"a": 3.411, "c": 5.74}, "sites": [["Ti", "1a", 0, 0, 0], ["S", "2d", "1/3", "2/3", 0.2448]], "relaxed_in": "r²SCAN+rVV10", "starting_structure": "a calculated one from the Alexandria database"}, "measured": ["The measured bulk modulus is 45.9 GPa, by x-ray diffraction under pressure (from the paper “High Pressure X-ray Diffraction Study of Titanium Disulfide”).", "A bulk modulus that is fitted to volumes under pressure depends on how fast the fit lets it rise with pressure, and can be off by several per cent. At room temperature it also tends to lie below its value at 0 K."], "ground_state": {"method": "r²SCAN+rVV10", "program": "dft", "energy_above_hull_meV_per_atom": 0, "band_gap_eV": 0.13, "magnetic_order": "none"}, "notes_on_the_results": {"notes": ["With 1% less and more volume (steps of 0.01 in ln V), and the shape and atoms relaxed, the pressure changes by +0.34 and −0.31 GPa, which is a bulk modulus of 32.5 GPa. Each 1% of volume changes a by 0.13% and c by 0.74%.", "The r²SCAN+rVV10 gap changes by −18 meV when squeezed and by +18 meV when stretched, so dE/d ln V is 1.84 eV and dE/dP is −56.5 meV per GPa.", "The least direct gap changes by −4 meV when squeezed and by +5 meV when stretched, so its dE/d ln V is 0.46 eV and its dE/dP is −14.0 meV per GPa.", "A slope of under 1 eV in the volume is within the method's error, so even its sign is unsure.", "The remaining notes are on the crystal's structure and ground state.", "The crystal's relaxation began in space group C2/m with 6 atoms in the primitive cell, and ended within 0.03 Å of the higher symmetry of space group P-3m1.", "In r²SCAN+rVV10, a gap as narrow as this crystal's is often half the real one, or less."]}, "run_times": {"this_property": ["r²SCAN+rVV10 relaxation in a fixed cell, 5 runs (3 atoms, 847 k-points): from 7 s (1 step) to 11 s (3 steps) on 4 vCPUs (AMD EPYC), summing to 43 s.", "r²SCAN+rVV10 single point with band energies, 3 runs (3 atoms, 450 k-points): from 8 s (bands at 232 k-points) to 8 s (bands at 239 k-points) on 4 vCPUs (AMD EPYC), summing to 24 s.", "Together these used 4.5 vCPU-minutes."]}}